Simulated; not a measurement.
{"material": "amorphous SiO₂/largely crystalline HfO₂ with an oxide layer of 50% B and 50% In", "family": "dipole layers between amorphous silica and largely crystalline hafnia", "design": {"dopant": "B", "codopant": "In", "share": 50}, "added_cations_1e14_per_cm2": {"B": 3.63, "In": 3.63}, "method": "Learned potentials made this structure. NEP89 quenched the two films, and PET-MAD relaxed them, and then, with every mass set to 25 u, melted the middle of the stack at 5000 K, held it at 3200 K for 4.5 ps, cooled it to 1400 K in 9 ps and then to 100 K, and relaxed it. r²SCAN at 500 eV (PAW, Γ point, dipole correction) then relaxed it for up to 12 steps, towards 0.12 eV/Å. Atoms tagged 0 stayed where the potentials put them, and those tagged 2 moved as one body. The undoped stacks' and crystalline oxides' values were calculated beforehand in the DFT code, with the same PAW files. A threshold shift is the vacuum step of a blank, which is the same stack with a layer of HfO₂, less this stack's.", "check_against_measurements": "This method missed its check: for six elements, differences between mean shifts were 0.32 V off, where 0.25 was allowed and predicting no change gives 0.44. That supports a large change's direction, and not its size. The other quantities are unchecked. No measured shift was compared for B. No measured shift was compared for In.", "limits": "There is no silicon channel, gate metal or fixed charge, and the layer was put at the interface by hand. The potentials have no explicit long-range electrostatics. PET-MAD's energies favour large dipoles more than r²SCAN's do, so it probably exaggerates differences between layers. The slab's free faces can set its gap. The melt's height is fixed by an assumed volume for each oxide, which the added thickness mostly repeats.", "note": "This is one small glass. Its step scatters from glass to glass by 0.6 to 1.2 V, depending on the layer, so only the mean of many is a prediction. A state's shares are as the DFT code divides it among the atoms, and another division would give other shares.", "zero_of_the_shifts": "The blank only adds HfO₂ to HfO₂, which should shift nothing, yet its vacuum step lies 0.26 ± 0.05 V from that of the stack with no layer, for an unknown cause. So the zero of these shifts is unsure by about that much, and those from the blank were mostly more negative than the measured ones. This layer's mean shift is negative from the blank and positive from the stack with no layer, so the calculation doesn't show which way it moves a threshold.", "threshold_shift_of_all_cells_V": {"mean": -0.071, "standard_error": 0.074, "cells": 126, "mean_from_the_stack_with_no_layer": 0.189}, "r2SCAN": {"vacuum_step_hafnia_less_silica_eV": -1.599, "slab_gap_eV": 3.778, "highest_filled_state_shares": {"O": 0.94, "Si": 0.0, "Hf": 0.03, "B": 0.01, "In": 0.01}, "lowest_empty_state_shares": {"O": 0.55, "Si": 0.01, "Hf": 0.11, "B": 0.03, "In": 0.3}, "threshold_shift_V": 0.106, "largest_force_left_eV_per_angstrom": 0.12, "dopants": {"B": {"effective_coordination_number": 2.9, "oxygen_bond_angstrom": 1.369, "share_of_its_oxygens_on_Si": 0.42, "share_of_its_oxygens_on_Hf": 0.33}, "In": {"effective_coordination_number": 4.49, "oxygen_bond_angstrom": 2.095, "share_of_its_oxygens_on_Si": 0.12, "share_of_its_oxygens_on_Hf": 0.71}}, "Si_O_Si_bridges": 45, "oxygens_on_one_Si": 6, "O_O_bonds": 0}, "HSE06_on_that_structure": {"vacuum_step_hafnia_less_silica_eV": -1.739, "slab_gap_eV": 4.849}, "structure_from_the_learned_potentials": {"cell_angstrom": [10.5, 10.5, 29.0], "elements": "O Si Si O O Si Si O O Si O O Si O O O O O Si O O O O O O O O O Si O O Si O O O Si Si O O O Si O O O Si O O Si O O Si Si Si O Si O O O O Si O O Si Si Si O Si Si O O O O Hf Hf O Hf Hf O O O Hf Hf O O O O O O O O O O Hf O O O Hf Hf Hf O O O O O O Hf O Hf O O O O O O O O O Hf Hf Hf O O O Hf O O O Hf O O Hf Hf Hf O O Hf O O Hf O O Hf O Hf O O B O O O O B O In O O B In O In In O O B", "tags": "10001011111010010011000010101010111011110000100001011100011010100010011012111211221212221212222112122111222112121122222121111112121121222211112211111111111111111111", "positions_angstrom": [[10.218, 10.479, 10.188], [2.773, 7.508, 6.168], [5.548, 6.995, 6.972], [3.584, 1.217, 7.913], [2.601, 2.773, 12.599], [3.217, 6.475, 8.679], [10.474, 4.871, 10.632], [4.49, 9.814, 18.055], [4.767, 9.984, 9.616], [4.605, 0.295, 14.237], [8.293, 2.337, 9.509], [2.497, 7.604, 7.768], [2.505, 1.226, 12.09], [8.548, 8.969, 6.01], [0.393, 4.509, 6.747], [8.631, 7.634, 10.928], [6.854, 7.806, 7.484], [10.115, 5.268, 9.11], [4.069, 0.947, 9.443], [2.823, 1.102, 10.489], [9.142, 8.653, 8.581], [6.147, 5.694, 6.211], [2.276, 0.732, 5.781], [8.913, 0.657, 7.547], [1.465, 4.224, 10.646], [10.33, 0.14, 5.403], [0.964, 0.768, 12.368], [8.212, 4.478, 7.454], [10.189, 10.39, 11.853], [4.796, 1.503, 5.631], [9.328, 3.914, 11.255], [2.027, 4.667, 6.701], [2.93, 6.496, 10.284], [8.771, 0.321, 12.578], [5.206, 2.047, 9.853], [0.05, 9.358, 9.001], [5.41, 3.641, 9.649], [3.685, 0.479, 12.877], [6.283, 10.268, 11.786], [10.471, 8.842, 12.283], [6.69, 4.342, 6.911], [7.545, 0.778, 5.287], [4.416, 7.71, 6.016], [2.776, 3.269, 6.291], [7.171, 0.792, 12.654], [5.593, 3.934, 8.054], [2.401, 5.958, 5.733], [9.656, 5.201, 7.562], [9.346, 6.672, 6.951], [7.322, 2.308, 12.066], [8.824, 0.057, 6.015], [2.851, 5.024, 10.977], [10.216, 7.677, 11.188], [0.642, 8.121, 9.898], [1.202, 10.078, 6.108], [2.55, 5.073, 8.189], [4.798, 6.534, 8.333], [0.156, 6.173, 11.59], [4.135, 4.272, 10.4], [6.364, 1.635, 6.044], [6.748, 4.166, 10.385], [6.475, 1.238, 7.626], [7.94, 3.179, 10.86], [3.366, 1.736, 6.398], [7.773, 1.135, 8.61], [0.888, 9.844, 7.699], [6.202, 9.614, 10.317], [8.456, 7.984, 7.276], [6.737, 3.186, 5.799], [2.815, 5.104, 12.659], [7.385, 10.371, 9.53], [1.851, 8.677, 5.515], [4.73, 3.093, 19.488], [4.704, 2.192, 23.287], [9.874, 4.683, 20.086], [8.142, 3.057, 19.541], [1.233, 9.079, 19.48], [2.953, 1.044, 23.711], [8.736, 9.588, 17.81], [4.862, 6.833, 14.033], [2.951, 10.11, 22.184], [6.456, 10.108, 22.182], [3.061, 6.114, 16.406], [4.703, 3.445, 21.705], [6.589, 9.874, 16.521], [6.456, 8.735, 23.652], [9.954, 8.734, 23.663], [8.214, 8.697, 21.701], [2.629, 7.609, 19.102], [2.951, 6.296, 23.712], [6.527, 9.548, 19.804], [4.704, 0.72, 21.896], [9.951, 4.854, 22.188], [8.203, 5.973, 21.893], [6.454, 1.043, 23.71], [2.931, 9.932, 20.155], [8.488, 8.686, 19.549], [4.703, 7.443, 23.284], [3.178, 5.821, 18.266], [1.195, 8.697, 21.701], [8.206, 3.447, 21.704], [7.926, 7.128, 18.331], [5.076, 6.898, 18.746], [6.421, 1.972, 19.933], [1.202, 0.724, 21.895], [2.95, 4.856, 22.19], [4.702, 5.97, 21.898], [1.242, 3.387, 19.625], [6.498, 4.554, 19.95], [6.455, 3.485, 23.658], [3.063, 4.587, 20.074], [8.205, 0.724, 21.892], [9.97, 9.967, 20.111], [10.285, 7.536, 19.272], [1.202, 3.446, 21.708], [2.949, 8.736, 23.652], [6.453, 6.295, 23.711], [8.205, 2.19, 23.286], [6.453, 4.857, 22.187], [9.852, 5.787, 18.392], [4.704, 8.695, 21.701], [6.175, 0.852, 13.97], [9.429, 7.985, 15.518], [6.46, 5.569, 18.051], [10.261, 2.432, 16.238], [1.263, 10.348, 17.867], [1.212, 4.904, 18.26], [8.205, 7.443, 23.283], [0.942, 7.165, 14.548], [9.949, 3.483, 23.662], [6.381, 0.488, 18.145], [7.648, 8.261, 16.36], [1.2, 7.444, 23.285], [2.741, 2.24, 19.0], [9.95, 6.291, 23.713], [9.954, 10.105, 22.186], [9.953, 1.04, 23.713], [1.201, 5.971, 21.897], [4.467, 8.633, 19.553], [4.585, 9.151, 14.382], [7.982, 1.708, 17.98], [10.127, 4.072, 15.273], [2.953, 3.485, 23.663], [1.202, 2.19, 23.29], [3.793, 0.958, 15.439], [8.278, 4.491, 18.009], [2.176, 3.903, 13.174], [1.282, 4.085, 14.147], [10.128, 2.239, 19.338], [7.002, 6.333, 12.09], [4.99, 1.857, 17.866], [7.326, 7.302, 11.235], [8.497, 4.507, 14.376], [9.912, 0.933, 17.626], [6.79, 6.304, 16.199], [6.352, 8.024, 10.53], [10.426, 7.074, 15.414], [7.1, 5.976, 14.071], [6.785, 8.14, 14.404], [2.856, 6.525, 14.464], [3.17, 0.812, 17.386], [10.267, 5.894, 16.271], [4.748, 4.462, 17.961], [5.409, 8.086, 14.264]]}, "structure_after_r2SCAN": {"cell_angstrom": [10.5, 10.5, 29.0], "elements": "O Si Si O O Si Si O O Si O O Si O O O O O Si O O O O O O O O O Si O O Si O O O Si Si O O O Si O O O Si O O Si O O Si Si Si O Si O O O O Si O O Si Si Si O Si Si O O O O Hf Hf O Hf Hf O O O Hf Hf O O O O O O O O O O Hf O O O Hf Hf Hf O O O O O O Hf O Hf O O O O O O O O O Hf Hf Hf O O O Hf O O O Hf O O Hf Hf Hf O O Hf O O Hf O O Hf O Hf O O B O O O O B O In O O B In O In In O O B", "tags": "10001011111010010011000010101010111011110000100001011100011010100010011012111211221212221212222112122111222112121122222121111112121121222211112211111111111111111111", "positions_angstrom": [[10.309, 10.493, 10.19], [2.773, 7.508, 6.168], [5.548, 6.995, 6.972], [3.584, 1.217, 7.913], [2.815, 2.798, 12.628], [3.217, 6.475, 8.679], [10.502, 4.915, 10.638], [5.33, 9.875, 17.858], [4.828, 9.992, 9.646], [4.862, 0.308, 14.132], [8.336, 2.365, 9.438], [2.497, 7.604, 7.768], [2.661, 1.264, 12.1], [8.548, 8.969, 6.01], [0.393, 4.509, 6.747], [8.733, 7.995, 11.044], [6.854, 7.806, 7.484], [10.115, 5.268, 9.11], [4.128, 0.956, 9.431], [2.907, 1.14, 10.49], [9.142, 8.653, 8.581], [6.147, 5.694, 6.211], [2.276, 0.732, 5.781], [8.913, 0.657, 7.547], [1.508, 4.3, 10.714], [10.33, 0.14, 5.403], [1.11, 0.849, 12.367], [8.212, 4.478, 7.454], [10.367, 10.434, 11.856], [4.796, 1.503, 5.631], [9.39, 3.908, 11.228], [2.027, 4.667, 6.701], [2.969, 6.527, 10.286], [8.95, 0.337, 12.585], [5.27, 2.047, 9.842], [0.05, 9.358, 9.001], [5.452, 3.642, 9.643], [3.847, 0.457, 12.836], [6.442, 10.216, 11.812], [10.744, 8.905, 12.289], [6.69, 4.342, 6.911], [7.545, 0.778, 5.287], [4.416, 7.71, 6.016], [2.776, 3.269, 6.291], [7.36, 0.784, 12.608], [5.593, 3.934, 8.054], [2.401, 5.958, 5.733], [9.656, 5.201, 7.562], [9.346, 6.672, 6.951], [7.438, 2.271, 11.97], [8.824, 0.057, 6.015], [2.928, 5.058, 10.975], [10.321, 7.771, 11.219], [0.68, 8.12, 9.864], [1.202, 10.078, 6.108], [2.55, 5.073, 8.189], [4.798, 6.534, 8.333], [0.096, 6.227, 11.594], [4.166, 4.281, 10.348], [6.364, 1.635, 6.044], [6.792, 4.169, 10.366], [6.475, 1.238, 7.626], [8.009, 3.196, 10.798], [3.366, 1.736, 6.398], [7.773, 1.135, 8.61], [0.888, 9.844, 7.699], [6.268, 9.605, 10.332], [8.456, 7.984, 7.276], [6.737, 3.186, 5.799], [3.041, 5.132, 12.637], [7.428, 10.384, 9.539], [1.851, 8.677, 5.515], [5.554, 3.193, 19.288], [5.57, 2.29, 23.079], [10.691, 4.783, 19.865], [8.999, 3.158, 19.329], [2.08, 9.128, 19.316], [3.819, 1.142, 23.503], [9.54, 9.635, 17.585], [5.443, 6.907, 13.859], [3.817, 10.207, 21.976], [7.323, 10.206, 21.974], [3.826, 6.204, 16.21], [5.57, 3.543, 21.497], [7.398, 10.073, 16.303], [7.322, 8.833, 23.444], [10.82, 8.832, 23.455], [9.081, 8.795, 21.492], [3.49, 7.691, 18.904], [3.818, 6.394, 23.504], [7.369, 9.644, 19.604], [5.57, 0.818, 21.688], [10.818, 4.952, 21.98], [9.07, 6.071, 21.684], [7.321, 1.141, 23.502], [3.787, 10.02, 19.949], [9.326, 8.771, 19.33], [5.57, 7.54, 23.076], [4.03, 5.916, 18.058], [2.062, 8.794, 21.492], [9.072, 3.545, 21.495], [8.761, 7.186, 18.147], [5.926, 6.972, 18.567], [7.243, 2.105, 19.743], [2.069, 0.822, 21.687], [3.816, 4.954, 21.982], [5.568, 6.068, 21.689], [2.065, 3.512, 19.423], [7.416, 4.673, 19.733], [7.321, 3.582, 23.45], [3.913, 4.694, 19.865], [9.072, 0.821, 21.684], [10.806, 10.05, 19.902], [11.125, 7.621, 19.089], [2.069, 3.543, 21.5], [3.816, 8.834, 23.444], [7.32, 6.393, 23.503], [9.072, 2.288, 23.078], [7.32, 4.955, 21.979], [10.694, 5.912, 18.176], [5.571, 8.793, 21.492], [6.388, 0.925, 13.914], [10.039, 8.067, 15.221], [7.308, 5.662, 17.86], [10.903, 2.437, 16.082], [2.054, 10.381, 17.731], [2.044, 5.03, 18.056], [9.071, 7.54, 23.075], [1.615, 7.363, 14.376], [10.816, 3.58, 23.454], [7.184, 0.602, 17.966], [8.329, 8.392, 16.114], [2.066, 7.541, 23.077], [3.567, 2.328, 18.894], [10.817, 6.389, 23.505], [10.82, 10.202, 21.978], [10.82, 1.137, 23.505], [2.067, 6.069, 21.689], [5.319, 8.707, 19.36], [4.991, 9.165, 14.294], [8.81, 1.776, 17.844], [10.379, 4.11, 15.321], [3.82, 3.583, 23.455], [2.069, 2.288, 23.082], [4.1, 0.974, 15.351], [9.171, 4.54, 17.674], [2.33, 3.946, 13.134], [1.338, 4.167, 13.979], [10.982, 2.337, 19.129], [7.363, 6.279, 11.928], [5.765, 1.938, 17.684], [7.504, 7.387, 11.196], [8.74, 4.479, 14.399], [10.718, 0.945, 17.45], [7.446, 6.477, 16.036], [6.445, 8.007, 10.515], [11.07, 7.184, 15.185], [7.49, 6.018, 13.92], [7.293, 8.287, 14.232], [3.46, 6.64, 14.298], [3.923, 0.862, 17.343], [10.926, 6.031, 16.061], [5.602, 4.548, 17.76], [5.927, 8.19, 14.123]]}, "run_times": ["melt and quench of 2 cells with the learned potential PET-MAD, 64 runs (164 atoms): 2,041 to 6,182 s each on 4 vCPUs (AMD EPYC, Intel Xeon).", "r²SCAN relaxation, 128 runs (164 atoms): 115 to 1,090 s each on 16 vCPUs (AMD EPYC, Intel Xeon).", "HSE06 single point, 4 runs (164 atoms): 442 to 849 s each on 16 vCPUs (AMD EPYC, Intel Xeon)."]}